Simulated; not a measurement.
{"formula": "Cd(CH4N2S)2(SCN)2", "space_group": "P-1", "property": "Bader charges", "method": {"name": "r²SCAN+rVV10, with Bader's analysis of the density", "program": "our DFT code", "known_error": "In our tests on over 100 crystals, our DFT code's and VASP's mean charges of an element differed by 0.01 e in the median, and by about 0.3 e at most, in perchlorates, where our DFT code's match a calculation with all the electrons."}, "notes": ["Sites are numbered by element in the order of the structure's list, and are given only where an element's atoms differ by 0.05 e or more.", "A Bader charge is not an oxidation state: in a salt it's usually smaller, and in an alloy it also counts how the atoms share the space.", "Our own script averages the atoms' charges, and gives any maximum of the density on a bond between two like atoms of a non-metal or metalloid to those atoms.", "The remaining notes are on the crystal's structure and ground state.", "The gap in r²SCAN+rVV10 is typically 20 to 30% too narrow, by our tests."], "values": {"mean_charges_e": {"Cd": 1.18, "C": 0.82, "N": -1.35, "H": 0.48, "S": -0.05}, "charges_of_unlike_sites_e": {"C1": 0.52, "C2": 1.13, "N1": -1.45, "N2": -1.3, "N3": -1.31, "S1": 0.18, "S2": -0.27}, "mean_basin_volumes_Å3": {"Cd": 16.0, "C": 8.7, "N": 16.5, "H": 3.0, "S": 28.4}}, "structure": {"cell": {"a": 3.998, "b": 7.496, "c": 10.043, "alpha": 84.97, "beta": 80.49, "gamma": 77.17}, "sites": [["Cd", "1a", 0, 0, 0], ["C", "2i", 0.1022, 0.8257, 0.3099], ["C", "2i", 0.2326, 0.3107, 0.1927], ["N", "2i", 0.0348, 0.0872, 0.7773], ["N", "2i", 0.0279, 0.5462, 0.7868], ["N", "2i", 0.364, 0.216, 0.2959], ["H", "2i", 0.1279, 0.5029, 0.6929], ["H", "2i", 0.1229, 0.4707, 0.8665], ["H", "2i", 0.2489, 0.2432, 0.3921], ["H", "2i", 0.4409, 0.8965, 0.72], ["S", "2i", 0.2825, 0.7063, 0.431], ["S", "2i", 0.3946, 0.2527, 0.0272]], "relaxed_in": "r²SCAN+rVV10", "starting_structure": "a measured one from the Crystallography Open Database"}, "ground_state": {"method": "r²SCAN+rVV10", "program": "our DFT code", "energy_above_hull_meV_per_atom": 86, "magnetic_order": "none"}, "run_times": {"this_property": ["Our DFT code, r²SCAN+rVV10 single point with Bader charges (23 atoms, 140 k-points): 19 s on 16 vCPUs (AMD EPYC)."]}}